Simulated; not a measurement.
{"formula": "Ba4BiAsI2", "space_group": "P2/m", "property": "spin–orbit splittings at the band edges", "method": {"name": "r²SCAN with spin–orbit coupling", "program": "dft", "known_error": "In our tests on 11 semiconductors with no atom heavier than tellurium, r²SCAN's split-off energies were typically 5% under the measured ones (in Carrier and Wei, arXiv:cond-mat/0403409), while its gaps are usually too narrow, and its spin splittings have had only one test against measurement (Sakano et al., arXiv:1205.3005)."}, "notes": ["The bands, and so the gap, were made self-consistent with spin–orbit coupling, with no atom moved.", "The crystal has an inversion, which with time reversal keeps every level twofold, so no band's spins are split.", "The remaining notes are on the crystal's structure and ground state.", "The ground state's two gaps alone don't show whether spin–orbit coupling has inverted the bands.", "Without spin–orbit coupling, the gap in r²SCAN+rVV10 of a compound of Pb, Bi or Po can be far wider than the real one, as it is in PbTe and Bi₂Te₃.", "With spin–orbit coupling a gap in r²SCAN+rVV10 is usually too narrow, unless the bands are inverted, so it needn't be nearer the real one than the gap without."], "caution": "Some of these results are doubtful; see the notes after them.", "values": {"r²SCAN_gap_without_the_coupling_eV": 1.03, "r²SCAN_gap_with_the_coupling_eV": 0.73, "valence_top_at": "Γ", "conduction_bottom_at": "Γ", "valence_spin_splitting_meV": 0, "valence_spin_splitting_coefficient_α_eV_Å": 0, "conduction_spin_splitting_meV": 0, "conduction_spin_splitting_coefficient_α_eV_Å": 0}, "structure": {"cell": {"a": 8.599, "b": 4.952, "c": 8.703, "beta": 109.23}, "sites": [["Ba", "2m", 0.2737, 0, 0.7894], ["Ba", "2n", 0.251, 0.5, 0.2159], ["Bi", "1a", 0, 0, 0], ["As", "1e", 0.5, 0.5, 0], ["I", "1f", 0, 0.5, 0.5], ["I", "1g", 0.5, 0, 0.5]], "relaxed_in": "r²SCAN+rVV10", "starting_structure": "a calculated one from the Alexandria database"}, "ground_state": {"method": "r²SCAN+rVV10", "program": "dft", "energy_above_hull_meV_per_atom": 11, "magnetic_order": "none"}, "notes_on_the_results": {"notes": ["In so narrow a gap the coupling may have inverted the bands, which this calculation doesn't check.", "Without the coupling, the valence edge at Γ has three levels within 359 meV. With it, the second pair of levels there lies 325 meV lower than the first, and the third 791 meV lower. The closest fit to one threefold level has a split-off energy of 574 meV. That doesn't count as a value, since levels so far apart may be unrelated, and fit by chance.", "Without the coupling, the conduction edge isn't a threefold level that lies clear of the other bands, so it gets no split-off energy."]}, "run_times": {"this_property": ["r²SCAN single point, 2 runs (8 atoms): 13 s (32 k-points) and 37 s (120 k-points) on 4 vCPUs (Intel Xeon).", "r²SCAN single point with band energies, 2 runs (8 atoms, 32 k-points): 18 s (bands at 10 k-points) and 27 s (bands at 68 k-points) on 4 vCPUs (Intel Xeon).", "r²SCAN+SOC single point with band energies (8 atoms, 32 k-points, with a search for the band edges over many further k-points): 15 s on 16 vCPUs (Intel Xeon).", "Together these used 10 vCPU-minutes."]}}